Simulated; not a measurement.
{"formula": "Mg30MnCrO32", "space_group": "P4/mmm", "property": "Bader charges", "method": {"name": "r²SCAN+U (U = 1.7 eV on Mn and 1 eV on Cr), with Bader's analysis of the density", "program": "our DFT code", "known_error": "In our tests on over 100 crystals, our DFT code's and VASP's mean charges of an element differed by 0.01 e in the median, and by about 0.3 e at most, in perchlorates, where our DFT code's match a calculation with all the electrons."}, "notes": ["Sites are numbered by element in the order of the structure's list, and are given only where an element's atoms differ by 0.05 e or more.", "A Bader charge is not an oxidation state: in a salt it's usually smaller, and in an alloy it also counts how the atoms share the space.", "Our own script averages the atoms' charges, and gives any maximum of the density on a bond between two like atoms of a non-metal or metalloid to those atoms.", "The remaining notes are on the crystal's structure and ground state.", "In our tests on oxides, the gap in r²SCAN with a U missed measured ones by 0.5 eV on average, and was about as often too wide as too narrow.", "r²SCAN+U can choose the wrong magnetic order, or give one to a crystal that really has none."], "caution": "The crystal's structure or ground state is in some doubt; see the notes after the results.", "structure": {"cell": {"a": 8.416, "c": 8.495}, "sites": [["Mg", "1a", 0, 0, 0], ["Mg", "1c", 0.5, 0.5, 0], ["Mg", "2e", 0, 0.5, 0.5], ["Mg", "2f", 0, 0.5, 0], ["Mg", "4j", 0.25, 0.25, 0], ["Mg", "4k", 0.2505, 0.2505, 0.5], ["Mg", "8s", 0.2512, 0, 0.2488], ["Mg", "8t", 0.2509, 0.5, 0.2478], ["Mn", "1b", 0, 0, 0.5], ["Cr", "1d", 0.5, 0.5, 0.5], ["O", "2g", 0, 0, 0.2436], ["O", "2h", 0.5, 0.5, 0.2343], ["O", "4i", 0, 0.5, 0.25], ["O", "4l", 0.2504, 0, 0], ["O", "4m", 0.2567, 0, 0.5], ["O", "4n", 0.2473, 0.5, 0], ["O", "4o", 0.2507, 0.5, 0.5], ["O", "8r", 0.2499, 0.2499, 0.2506]], "relaxed_in": "r²SCAN+U (U = 1.7 eV on Mn and 1 eV on Cr)", "starting_structure": "a calculated one from the Materials Project"}, "values": {"mean_charges_e": {"Mg": 1.74, "Mn": 1.46, "Cr": 1.41, "O": -1.72}, "charges_of_unlike_sites_e": {"O1": -1.7, "O2": -1.71, "O3": -1.74, "O4": -1.74, "O5": -1.7, "O6": -1.74, "O7": -1.68, "O8": -1.74}, "mean_basin_volumes_Å3": {"Mg": 4.5, "Mn": 9.1, "Cr": 9.2, "O": 14.0}}, "ground_state": {"method": "r²SCAN+U", "program": "our DFT code", "energy_above_hull_meV_per_atom": 24, "magnetic_order": "ferromagnetic", "kind_of_order_is_decided_in_this_method": false}, "notes_on_the_results": {"notes": ["The remaining notes are on the crystal's structure and ground state.", "The lowest calculated mixture of competing phases rests on the fitted energy of Mn, with which that metal's compounds are usually off by 0.1 eV for each of its atoms, and seldom by over 0.3. Alloys and other metal-rich compounds of Mn are left out in r²SCAN+U, and one of them might lower the mixture.", "The magnetic order is undecided, since the lowest states are too close to rank with confidence."]}, "run_times": {"this_property": ["Our DFT code, r²SCAN+U single point with Bader charges (64 atoms, 150 k-points, spin-polarised): 3.1 min on 16 vCPUs (Intel Xeon)."]}}